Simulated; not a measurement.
{"defect": "a dangling bond on As, backed by one Al, one Ga and one In", "passivant": "Cl", "place": "1.1 Å into the In₀.₅Ga₀.₅As from interface 1, the upper As-terminated (001) face of In₀.₅Ga₀.₅As under Al₂O₃", "stack": "Al₂O₃ on As-terminated In₀.₅Ga₀.₅As(001)", "series": ["one dangling bond's passivants (at H106, a dangling bond on As, backed by one Al, one Ga and one In) in a stack of Al₂O₃ on As-terminated In₀.₅Ga₀.₅As(001), by the passivant", "Cl on the dangling bonds in a stack of Al₂O₃ on As-terminated In₀.₅Ga₀.₅As(001)"], "model": "The clean cell has 247 atoms and is 11.8 × 11.7 Å in the plane. It repeats 20 Å of In₀.₅Ga₀.₅As and 12 Å of amorphous Al₂O₃, with no vacuum. The cell is a periodic stack of 20 Å of In₀.₅Ga₀.₅As(001), at its own r²SCAN lattice in the plane, and 12 Å of amorphous Al₂O₃, of about 3.2 g/cm³. The alloy is ordered, with In and Ga in alternate planes that are normal to the interface. The channel's two faces have 13 As–Al and 4 As–H bonds, and 4 As–As between their own atoms. The film has just enough oxygen to close every shell. The learned potentials NEP89 and PET-MAD melted the film and cooled it over about 110 ps, with restraints that kept the faces' chosen bonds, the layers and a small dipole, and kept it from crystallising. It was chosen from several such quenches for a clean gap and a weak field in the channel, in r²SCAN. r²SCAN made and undid 12 defects in it, to let it settle, and relaxed its atoms and its period. A real interface has many local structures, and this is only one model. Its faces' As was allowed to bond to the film's metal but not to O, which sets a large dipole. Seven As atoms there are threefold. In HSE06 the film's bands, and probably its defects' levels with them, lie 1.7 eV lower against the channel than on a cation-terminated (001) face, and the barrier for electrons is 1.1 eV in place of 2.8. Measured barriers are nearer the latter.", "method": "Plane-wave PAW DFT in our DFT code, with waves that fade out about a cutoff of 510 eV and end at 561, the one k-point (¼, ¼, ¼) and 0.01 eV of Gaussian smearing. The meta-GGA r²SCAN and the screened hybrid HSE06 each relaxed all the atoms, at a fixed lattice. The learned potential PET-MAD, which knows no charge, relaxed 10 starts of the bare defect and 78 with the passivant, and proposed their forms. Rough neutral single points, and then the relaxed states' orbitals, suggested which charges could be stable with the Fermi level between about -1.6 and 1.4 eV on HSE06's scale below. No charge past ±4 was tried, nor past ±2 in a cell that differs from the clean one only by an O atom or an added H. r²SCAN relaxed the likeliest forms, and any that were built by rule, with the charge +1, 0 or −1 when bare and 0 with the passivant. In each charge that the passivated one held, it also relaxed any new form among the lowest two that another learned potential found from those forms and 32 or more distortions. For the passivated defect that search had two rounds, whose starts and forms are counted together, repeats included. The second had more and other distortions, and handed up to twice as many forms to r²SCAN. HSE06 relaxed the lowest of them, and further starts. Each charge's lowest state was then solved again with a free spin and a search for lower electronic states. A charge counts only if it stays at the defect, and its periodic images are removed by this study's own solution of Komsa and Pasquarello's model for layered dielectrics. The single points are only of the charges that HSE06 holds. So small a cell can't show a shallow level. A layer's band edges are calculated apart, in the same functional on a k-mesh, and lined up by the potential at its inner atoms. They are the bulk material's, and lack a thin layer's confinement, though a monolayer's are those of the lone sheet. A crystal's have r²SCAN's shift from spin–orbit coupling, which nothing else has, and a glass's lie in the tails of its bands. No energy has vibrations or temperature.", "known_errors": "Against 10 measured activation energies of H₂'s reaction with dangling bonds and of the H's loss, with zero-point terms, HSE06 was 0.35 eV off on average (16% of their size). That missed our marks, but beat predicting no change between like cases. The others' mean misses were: HISS 0.36 eV (17%), r²SCAN 0.39 eV (18%). At the Si and Ge of a channel, its barriers counted from H₂ in the gas were on average 0.33 eV too low (21%), and its energies to free an H atom 0.48 eV too high (18%). Some of the measured barriers count from H₂ dissolved in the oxide, which could move that first error by 0.1 eV (6%) either way. Those are all in Si, SiGe, SiC or SiO₂, and no other material's, passivant's or step's energy was checked. r²SCAN's anharmonic X–H stretches were on average 2.6% from 12 measured ones, some of them on free surfaces. That failed our check, as it did no better between like cases than predicting no change. Against 10 measured levels of dangling bonds at Si and SiC under SiO₂, HSE06 was 0.58 eV off on average (28% of the gap). That failed our check, as it did no better between like cases than predicting no change. On Si its +1/0 levels were on average 0.31 eV too low (28%), and its 0/−1 levels 0.13 eV too high (12%). On SiC those of a C adatom over a second-layer C, which may not be the measured centre, were 2.01 eV too high (62%). Against 46 measured levels of main-group defects in bulk crystals, placed in the middle of such stacks' channels, HSE06 gave a value for 43, and was 0.13 eV off on average (7% of the gap). That missed our marks, but beat predicting no change between like cases. Against 24 measured levels of transition metals placed likewise, HSE06 was 0.18 eV off on average (13% of the gap). That passed our check. Against 9 measured levels in insulators, which are less surely assigned, HSE06 gave a value for 7, and was 0.54 eV off on average (8% of the insulator's calculated gap), mostly too low. That missed our marks, but beat predicting no change between like cases. Against 36 measured valence offsets at insulators, HSE06 was 0.73 eV off on average (36% of their size), mostly too low. That missed our marks, but beat predicting no change between like cases. HSE06's isotropic hyperfine couplings were a median of 22% from 9 measured ones. That missed our marks, but beat predicting no change between like cases. This stack's HSE06 barrier for holes from In₀.₅Ga₀.₅As into amorphous Al₂O₃, as a mean over its interfaces, is 1.17 eV (44%) over one laboratory's measurement. This stack's HSE06 barrier for electrons from the valence edge of In₀.₅Ga₀.₅As into amorphous Al₂O₃, as a mean over its interfaces, is 1.76 eV (52%) under the median of 2 laboratories' measurements. A 4×4 k-mesh moved r²SCAN's formation energies of seven defects by up to 0.03 eV (about 1%) in a stack on Si that is 12 Å wide, and a Si vacancy's by 0.18 eV (about 5%) in one of 11 Å. The search for forms had one round unless the method says two, and it can miss a lower one, above all in a glass. After one round, a harder search put some charge over 0.1 eV lower in r²SCAN in 18 of 70 random defects, by 0.55 eV on average (19% of those formation energies) and up to 1.3. After two, a third round did so in 8 of 50 others, by 0.47 eV on average (23% of those formation energies) and up to 1.0. A state with fewer than two unpaired electrons had our DFT code's light search for lower electronic states, and its standard one lowered none of 180 such states. In 139 defects, VASP's r²SCAN levels on the same structures differed by 0.02 eV on average (0.8% of the first layer's HSE06 gap). In 73 cases drawn at random, a wider search from another seed found a passivated form over 0.1 eV lower in r²SCAN for 21, by up to 3.44 eV (74% of its binding energy). In 69 cases, VASP's r²SCAN binding energy on the same structures differed by 0.03 eV on average (0.5%).", "notes": ["The stack was built round an H atom at this site, so a larger passivant may have less room than one that was there as the insulator grew.", "In each charge the search preferred forms in which the passivant stays as a cap on that atom. One with other bonds can be lower.", "In HSE06's charge 0 the passivant has left the defect's own atoms, and bonds to Al225.", "Where a charge has rebonded, that goes into its binding and reaction energies too.", "Bare: At a level outside the gap of In₀.₅Ga₀.₅As, one of the two charges would in time give its carrier to those bands. It stays at the defect here, since this thin cell's gap is wider or its own atoms hold it.", "With the passivant: In HSE06's charge 0 every held start rebonded, so that the defect left the site at which it was made, or spread into the glass.", "With the passivant: No other charge was run, as no form had an orbital at the defect that could take one in that range. This cell can't show a shallow level."], "conventions": "Edges, levels and orbitals count from each functional's own valence edge of In₀.₅Ga₀.₅As, where that layer comes nearest to the bare defect. A built-in field makes that edge vary with depth, which moves any energy that changes the charge. A binding energy is what it takes to remove the passivant, and a reaction energy is negative where passivation gives energy off. An energy at an edge or at mid-gap has the Fermi level there in In₀.₅Ga₀.₅As, and each defect in its lowest held charge. Atoms keep their numbers in the clean stack, added ones follow those, and z runs across the layers. Each near atom is at its periodic image nearest the defect, so a bond may cross the cell's edge. An IAO charge is an atom's charge in our DFT code's intrinsic atomic orbitals.", "band_edges_eV": {"HSE06": {"In₀.₅Ga₀.₅As": {"valence": 0.0, "conduction": 0.52}, "amorphous Al₂O₃": {"valence": -4.07, "conduction": 1.37}}, "HISS": {"In₀.₅Ga₀.₅As": {"valence": 0.0, "conduction": 0.84}, "amorphous Al₂O₃": {"valence": -4.67, "conduction": 1.84}}, "TASK": {"In₀.₅Ga₀.₅As": {"valence": 0.0, "conduction": 0.83}, "amorphous Al₂O₃": {"valence": -3.77, "conduction": 2.35}}, "r²SCAN": {"In₀.₅Ga₀.₅As": {"valence": 0.0, "conduction": 0.19}, "amorphous Al₂O₃": {"valence": -3.41, "conduction": 0.96}}, "G₀W₀ from HSE06, in the bulk crystal, on HSE06's scale, with no like correction to the defect's levels": {"known_error": "G₀W₀'s edges aren't shown to be better than the hybrids'. It has no vertex terms or vibrations, its gap of Si is 1.41 eV, or 26% over the 1.12 measured at room temperature, and a start from r²SCAN made seven crystals' gaps 6 to 15% narrower.", "In₀.₅Ga₀.₅As": {"valence": -0.53, "conduction": 0.14}}}, "binding_energy_eV": {"against a free Cl atom": {"with both in charge 0": {"HSE06": 3.52, "HISS": 3.59, "r²SCAN": 3.69}, "at the valence edge": {"HSE06": 2.97, "HISS": 2.92, "r²SCAN": 3.41}, "at mid-gap": {"HSE06": 3.23, "HISS": 3.34, "r²SCAN": 3.5}, "at the conduction edge": {"HSE06": 3.49, "HISS": 3.53, "r²SCAN": 3.6}}}, "reaction_energy_at_mid-gap_eV": {"exchanging atoms with Cl₂ molecules": {"HSE06": -1.92, "HISS": -2.13, "r²SCAN": -2.21}, "from HCl, giving off 1/2 H₂": {"HSE06": -0.94, "HISS": -1.11, "r²SCAN": -1.24}}, "effect on the gap of In₀.₅Ga₀.₅As": {"bare, it has the charge +1 across the gap, as a fixed charge or an ionised donor; with the passivant, it is neutral across the gap": ["HSE06", "r²SCAN"], "bare, it has a deep level in the gap; with the passivant, it is neutral across the gap": ["HISS"]}, "lowest_held_charges_as_the_Fermi_level_rises_through_that_gap": {"bare": {"HSE06": ["+1"], "HISS": ["+1", "0", "−1"], "TASK": ["+1", "−1"], "r²SCAN": ["+1"]}, "passivated": {"HSE06": ["0"], "HISS": ["0"], "r²SCAN": ["0"]}}, "charge_transition_levels_eV": {"bare": {"+1/0": {"HSE06": 0.56, "HISS": 0.68, "TASK": 0.44, "r²SCAN": 0.28}, "0/−1": {"HSE06": 0.62, "HISS": 0.77, "TASK": 0.41, "r²SCAN": 0.41}}, "passivated": "No deep level was found."}, "agreement_of_the_functionals": {"spread_of_the_binding_energy_at_mid-gap": "0.27 eV, or 8% of HSE06's binding energy", "all_give_the_reaction_with_the_elements_one_sign": true, "all_give_one_effect_on_the_gap": false}, "bare_at_mid-gap_in_HSE06": [{"charge": "+1", "net_spin_moment_mu_B": 0, "atoms": [{"atom": "As101", "bonds_angstrom": {"Al236": 2.502, "Ga94": 2.529, "As98": 2.541, "In93": 2.727}, "bond_angles_degrees": [100.6, 106.5, 107.2, 109.4, 110.6, 121.7], "iao_charge": -0.1, "iao_charge_in_the_clean_stack": -0.12}, {"atom": "Al184", "bonds_angstrom": {"O215": 1.718, "O187": 1.739, "O172": 1.779, "O221": 1.833}, "bond_angles_degrees": [86.6, 90.8, 97.4, 110.4, 128.7, 131.5], "iao_charge": 1.37, "iao_charge_in_the_clean_stack": 1.35}, {"atom": "O214", "bonds_angstrom": {"Al179": 1.794, "Al135": 1.822, "Al113": 1.928}, "bond_angles_degrees": [103.3, 114.1, 121.2], "iao_charge": -0.89, "iao_charge_in_the_clean_stack": -0.86}], "new_bonds_angstrom": {"As98–As101": 2.54}, "broken_bonds_angstrom": {"Al184–O214": 2.52}, "largest_move_of_a_host_atom_angstrom": {"within 5 Å": 0.9, "beyond": 0.21}, "included_correction_for_periodic_images_eV": 0.05}], "passivated_in_HSE06": [{"charge": "0", "net_spin_moment_mu_B": 0, "atoms": [{"atom": "Cl248", "bonds_angstrom": {"Al225": 2.298}, "iao_charge": -0.3}, {"atom": "As101", "bonds_angstrom": {"Al236": 2.513, "As98": 2.527, "Ga94": 2.549, "In93": 2.738}, "bond_angles_degrees": [102.6, 104.3, 107.3, 108.8, 113.2, 120.0], "iao_charge": -0.08, "iao_charge_in_the_clean_stack": -0.12}, {"atom": "Al155", "bonds_angstrom": {"O226": 1.791, "O174": 1.819, "O243": 1.843, "O247": 1.864, "O139": 2.014}, "iao_charge": 1.33, "iao_charge_in_the_clean_stack": 1.34}, {"atom": "O164", "bonds_angstrom": {"Al192": 1.68, "Al235": 1.691}, "bond_angles_degrees": [122.5], "iao_charge": -0.95, "iao_charge_in_the_clean_stack": -0.92}, {"atom": "Al184", "bonds_angstrom": {"O215": 1.716, "O187": 1.758, "O172": 1.771, "O221": 1.792}, "bond_angles_degrees": [90.0, 90.2, 98.9, 117.0, 125.6, 129.1], "iao_charge": 1.39, "iao_charge_in_the_clean_stack": 1.35}, {"atom": "O214", "bonds_angstrom": {"Al179": 1.781, "Al135": 1.8, "Al113": 1.888}, "bond_angles_degrees": [106.6, 116.8, 124.4], "iao_charge": -0.9, "iao_charge_in_the_clean_stack": -0.86}], "new_bonds_angstrom": {"As98–As101": 2.53, "O110–Al122": 2.26, "O139–Al158": 2.13, "Al155–O247": 1.86, "Al166–O209": 2.02, "Al225–Cl248": 2.3}, "broken_bonds_angstrom": {"Al155–O164": 3.25, "Al184–O214": 2.86}, "largest_move_of_a_host_atom_angstrom": {"within 5 Å": 1.1, "beyond": 0.56}, "included_correction_for_periodic_images_eV": -0.02, "near_atoms_angstrom": {"As101": [-0.97, 1.16, -0.26], "Cl248": [0.97, -1.16, 0.26], "Al236": [-0.18, 0.9, 2.11], "In93": [-1.89, -1.01, -1.65], "Ga94": [1.04, 2.14, -1.49], "O220": [-0.36, -0.71, 2.86], "O116": [1.5, 1.49, 2.38], "Al225": [0.84, -2.0, 2.4], "O148": [-1.55, 1.85, 2.8], "Al117": [-1.84, -1.82, 2.66], "O145": [-0.61, -3.04, 2.18], "O247": [2.43, -1.21, 2.73], "As87": [-0.1, -2.29, -3.13], "O201": [-3.0, -0.6, 2.38], "Al223": [2.93, 0.42, 2.52], "As98": [-2.87, 2.81, -0.5], "Ga96": [1.29, -3.8, -1.73], "Al179": [-3.11, 0.97, 2.94], "As104": [3.17, -3.13, -0.16], "In89": [4.24, -1.09, -1.5], "O243": [1.36, -2.86, 3.98], "O139": [2.88, 0.55, 4.33], "Al155": [2.23, -1.34, 4.58], "O214": [-4.7, 1.53, 2.36], "Al135": [-4.4, 3.03, 1.41], "O172": [-3.26, 1.78, 4.56], "O226": [1.03, -0.97, 5.86], "Al113": [5.89, 0.2, 1.9], "O174": [3.79, -1.61, 5.48], "Al235": [0.33, -2.31, 6.88], "Al184": [-4.83, 2.44, 5.07], "O164": [1.54, -3.48, 6.93], "O187": [5.56, 1.58, 5.54], "O215": [-5.55, 3.88, 4.47], "O221": [-4.28, 2.45, 6.77], "Al192": [1.23, -5.12, 6.69]}}], "run_times": ["r²SCAN relaxation in our DFT code, 8 runs (246 to 247 atoms): 162 to 549 s each on 16 vCPUs (AMD EPYC, Intel Xeon).", "search of the defect's forms with the learned potential PET-MAD, 3 runs (246 to 247 atoms): 183 to 612 s each on 16 vCPUs (AMD EPYC).", "r²SCAN single point with a search for lower states in our DFT code, 4 runs (246 to 247 atoms): 108 to 257 s each on 32 vCPUs (AMD EPYC).", "r²SCAN rough single points on the proposed forms in our DFT code, 3 runs (246 to 247 atoms): 162 to 196 s each on 16 vCPUs (Intel Xeon, Intel Xeon 6975P-C).", "HSE06 relaxation in our DFT code (247 atoms): 280 s on 32 vCPUs (AMD EPYC).", "HSE06 single point with a search for lower states in our DFT code, 4 runs (246 to 247 atoms): 51 to 57 s each on one H200.", "HSE06 relaxation in our DFT code, 4 runs (246 atoms): 18 to 58 s each on one H200.", "HISS single point with a search for lower states in our DFT code, 4 runs (246 to 247 atoms): 69 to 85 s each on one H200.", "TASK single point with a search for lower states in our DFT code, 4 runs (246 to 247 atoms): 102 to 497 s each on 32 vCPUs (AMD EPYC, Intel Xeon).", "r²SCAN relaxation in our DFT code, 4 runs (247 atoms): 18 to 19 s each on one H100.", "relaxations with a learned potential, and not DFT, 2 runs (247 atoms): 5 s each on one shared H100.", "r²SCAN single point with a search for lower states in our DFT code (247 atoms): 15 s on one H100.", "HSE06 relaxation in our DFT code (247 atoms): 24 s on one H100.", "HSE06 single point with a search for lower states in our DFT code (247 atoms): 56 s on one H100.", "HISS single point with a search for lower states in our DFT code (247 atoms): 82 s on one H100."]}